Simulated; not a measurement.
{"formula": "Ti0.25Sc0.75Rh3", "space_group": "Pm-3m", "property": "random alloy", "of": {"alloy": "Ti1-xScxRh3", "x": 0.75}, "method": {"name": "r²SCAN on a special quasirandom cell of 64 atoms, at 0 K and without the entropy of mixing", "program": "The DFT code, and icet 4.0 for the arrangement", "known_error": "We have no test on such alloys, and in our tests on eight alloys of two metals, the mixing energy missed the measured or fitted one by 17 meV per atom on average, and by 48 in Cu–Au."}, "notes": ["Neither end member was found to have moments, and the cell was calculated without spin.", "The cell holds only 4 Ti atoms, so it is a rough stand-in for a random alloy.", "The distances are means over each shared site's 12 nearest atoms.", "Our list of phases has no other structure of this formula, so none was compared."], "values": {"mixing_energy_meV_per_atom": 1.9, "interaction_parameter_eV_per_shared_site": 0.041, "formation_energy_eV_per_atom": -0.65, "density_g_per_cm3": 10.09, "volume_Å3_per_atom": 14.58, "volume_above_vegards_law_percent": 0.0, "mean_nearest_neighbour_distances_Å": {"Ti–Rh": 2.7, "Sc–Rh": 2.75}}, "structure": {"cell": {"a": 3.878}, "sites": [[{"Ti": 0.25, "Sc": 0.75}, "1a", 0, 0, 0], ["Rh", "3c", 0, 0.5, 0.5]], "relaxed_in": "r²SCAN", "starting_structure": "one between the relaxed TiRh3 and ScRh3, both begun in the structure of TiRh3, which is a measured one from the Crystallography Open Database"}, "ground_state": {"method": "r²SCAN", "program": "dft", "energy_above_hull_meV_per_atom": 2}, "notes_on_the_results": {"notes": ["The mixing energy takes the end members on the cell's own k-points, and would be 0.7 meV per atom with them on their usual meshes. In our tests on small cells of metals, the k-points left errors of up to 4 meV per atom in the mixing energy.", "The structure is the supercell's average, in TiRh3's symmetry, and the atoms lie up to 0.07 Å from its sites. A learned potential took the relaxation's first steps, and DFT finished it.", "The formation energy is relative to hcp Sc (ferromagnetic in r²SCAN, unlike the real metal; the moments lower it by about 40 meV per atom), ω-Ti (lower in r²SCAN than its usual form) and fcc Rh."]}, "run_times": {"this_property": ["r²SCAN single point, 35 runs: from 4 s (4 atoms, 256 k-points, spin-polarised) to 23 s (8 atoms, 432 k-points, spin-polarised, light settings) on 4 vCPUs (AMD EPYC), summing to 4.8 min.", "r²SCAN single point (64 atoms, 5×5×5 k-mesh): 4.0 min on 16 vCPUs (AMD EPYC).", "r²SCAN relaxation, 4 runs (4 atoms): from 5 s (686 k-points, 5 steps) to 12 s (3,456 k-points, 4 steps) on 4 vCPUs (AMD EPYC), summing to 32 s.", "r²SCAN relaxation (64 atoms, 48 k-points, 4 steps): 4.2 min on 16 vCPUs (AMD EPYC).", "r²SCAN single point with band energies, 2 runs (4 atoms, bands at 140 k-points): 5 s (864 k-points) and 5 s (686 k-points) on 4 vCPUs (AMD EPYC).", "The learned potential PET-MAD, first guess at the structure, which DFT may not use (4 atoms): 18 s on 4 vCPUs (AMD EPYC).", "The learned potential PET-MAD, relaxations of the shaken end members, with the choice of their supercell (64 atoms): 39 s on 4 vCPUs (AMD EPYC).", "icet and the learned potential PET-MAD, search for a special quasirandom structure, and its relaxation to start DFT from (64 atoms): 21 s on 4 vCPUs (AMD EPYC).", "Together these used 2.6 vCPU-hours.", "Its runs, timed or not, include those on its pure end members."]}}